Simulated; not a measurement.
{"series": "Rh(CH2CHCH2)(CO)*, on the clean faces of conductors", "what_changes": "the face", "about": "These values are gathered from the members' own records, and the series may have further members that aren't given here. A pair of members is compared in the methods that have both. The methods disagree on it if two put it in opposite orders, each by more than any stated margin, and it's otherwise too close to tell if one is within that margin. Signs are counted likewise. A percentage is null where the mean size is within the margin. Agreement between methods doesn't show that they're right.", "quantities": [{"quantity": "the energy of Rh(solid) + 4 CH4(g) + H2O(g) → Rh(CH2CHCH2)(CO)* + 6.5 H2(g), in eV", "methods_and_checks": ["Plane-wave PAW DFT. rev-vdW-DF2 made the structures and vibrations, from starts that learned potentials proposed, and r²SCAN+rVV10, optB88-vdW and RPBE are single points on those structures. optB88-vdW is close kin to rev-vdW-DF2, so their agreement shows little, and RPBE has no dispersion, so it binds large fragments too weakly. A star marks what is adsorbed. Each fragment is alone in its cell on a clean face, where a film that grows is crowded and rough. Energies are electronic, with no zero-point energy unless they say so. Against 9 binding energies of H, O and small molecules on Ru, Rh and Ir, derived from measurements, the mean absolute error was 0.33 eV (29% of the mean size) in rev-vdW-DF2, 0.49 (43%) in r²SCAN+rVV10, 0.33 (29%) in optB88-vdW and 0.29 (25%) in RPBE. In rev-vdW-DF2, all of them were too strong. RPBE's error is mostly that of NH₃ and two alkanes, which it binds too weakly or not at all. In rev-vdW-DF2, 7 differences between them of over 0.2 eV (0.61 on average) were 25% off, and 100% had the right sign. So rev-vdW-DF2 missed our pass mark (0.2 eV and 25%, with differences under 50% off and 85% right in sign). Trends between faces are barely tested. No measured case had a halogen, a precursor or a large ligand, or was on Mo or a compound. In all 26 whole reactions that were checked against tabulated enthalpies (of metal halides, carbonyls and RuO₄), all four methods put the way from the gaseous precursor to the film too far uphill, by a mean 1.6 to 1.9 eV a molecule (47% to 57% of the mean size). Their spread doesn't show this error, and how it's shared among the steps is unknown."], "members": [{"member": "MnP-type RhSi(011)", "rev-vdW-DF2": 3.17, "r²SCAN+rVV10": 3.55, "optB88-vdW": 3.01, "RPBE": 4.37}, {"member": "Rh(100)", "rev-vdW-DF2": 3.07, "r²SCAN+rVV10": 3.25, "optB88-vdW": 3.02, "RPBE": 4.69}, {"member": "Rh(111)", "rev-vdW-DF2": 3.65, "r²SCAN+rVV10": 3.96, "optB88-vdW": 3.5, "RPBE": 4.81}, {"member": "Rh(211)", "rev-vdW-DF2": 2.41, "r²SCAN+rVV10": 2.58, "optB88-vdW": 2.36, "RPBE": 3.97}, {"member": "RhAl(110)", "rev-vdW-DF2": 3.44, "r²SCAN+rVV10": 3.82, "optB88-vdW": 3.31, "RPBE": 4.54}], "agreement": {"margin": 0.05, "all methods but RPBE": {"on_each_member's_sign": {"agree": 5, "disagree": 0}, "on_each_pair's_order": {"agree": 9, "disagree": 0, "too_close_to_tell": 1}}, "all methods": {"on_each_member's_sign": {"agree": 5, "disagree": 0}, "on_each_pair's_order": {"agree": 8, "disagree": 2}}, "r²SCAN+rVV10 against rev-vdW-DF2": {"on_each_member's_sign": {"agree": 5, "disagree": 0}, "on_each_pair's_order": {"agree": 10, "disagree": 0}, "mean_difference": 0.284, "mean_absolute_difference_as_percent_of_the_mean_size": 9.0, "mean_absolute_difference_in_changes_between_members_as_percent_of_their_mean_size": 21.8}, "optB88-vdW against rev-vdW-DF2": {"on_each_member's_sign": {"agree": 5, "disagree": 0}, "on_each_pair's_order": {"agree": 9, "disagree": 0, "too_close_to_tell": 1}, "mean_difference": -0.108, "mean_absolute_difference_as_percent_of_the_mean_size": 3.4, "mean_absolute_difference_in_changes_between_members_as_percent_of_their_mean_size": 11.2}, "RPBE against rev-vdW-DF2": {"on_each_member's_sign": {"agree": 5, "disagree": 0}, "on_each_pair's_order": {"agree": 8, "disagree": 2}, "mean_difference": 1.33, "mean_absolute_difference_as_percent_of_the_mean_size": 42.2, "mean_absolute_difference_in_changes_between_members_as_percent_of_their_mean_size": 50.5}}}]}